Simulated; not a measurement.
{"formula": "Ac4Mg3Cd", "space_group": "P4/mmm", "property": "optical response and colour of a metal", "method": {"name": "r²SCAN", "program": "dft", "known_error": "In our tests on 21 metals, its reflectance near 633 nm missed the measured one by 4 percentage points in the median, but by 19 to 28 in copper, TiN and AuAl₂, and in an earlier test by 38 in VN."}, "notes": ["The spectrum is that of independent particles, without local fields or spin–orbit coupling. The free electrons' damping isn't calculated, but taken as 0.1 eV. The transitions between bands are smeared by 0.1 eV, and their lifetimes, which would smooth peaks and dips, are left out.", "A reflectance is a flat surface's at normal incidence, and the colour is that of its mirror reflection in daylight. They and ε are means over polarisations. The film is free-standing and has that mean ε, and the sunlight is AM1.5G. The sphere is far smaller than the wavelength, and a value for a range is a mean over photon energy.", "The lowest plasmon is taken as the first energy at which ε₁ rises through zero with an ε₂ under 2, or under 5 if that zero is sharp. The strongest peak of energy loss can lie far higher. Over 8 eV ε₁ often grazes zero, so the plasmon can be many eV wide, and another zero could have counted. Its energy hasn't been tested against measurement."], "values": {"unscreened_plasma_energy_of_free_electrons_eV": 3.29, "least_unscreened_plasma_energy_over_polarisations_eV": 3.13, "polarisation_of_plasmon_and_onset": "none, as they are those of the mean ε", "lowest_plasmon_eV": 9.96, "interband_onset_eV": null, "reflectance_percent": {"450 nm": 64, "550 nm": 63, "633 nm": 63, "650 nm": 63}, "permittivity_at_633_nm": {"ε1": -7.8, "ε2": 24}, "interband_ε2": {"0.5 eV": 28, "0.75 eV": 32, "1 eV": 36, "1.25 eV": 37, "1.5 eV": 32, "2 eV": 23, "3 eV": 9.7, "5 eV": 3.1}, "plasmonic_quality_−ε1/ε2_at_633_nm": 0.33, "colour_CIELAB": {"L*": 83, "a*": 0, "b*": 0, "C*": 1}, "sunlight_absorbed_by_an_opaque_piece_percent": 38, "daylight_through_a_10_nm_film_percent": 21, "width_of_hyperbolic_range_eV": 0.0, "absorption_of_a_small_sphere_in_water_um2_per_um3": {"400 to 700 nm": 16, "700 to 1350 nm": 4.2}, "mean_interband_ε2_from_800_to_2500_nm": 34}, "structure": {"cell": {"a": 4.115, "c": 16.49}, "sites": [["Ac", "2g", 0, 0, 0.1268], ["Ac", "2g", 0, 0, 0.3778], ["Mg", "1c", 0.5, 0.5, 0], ["Mg", "2h", 0.5, 0.5, 0.2505], ["Cd", "1d", 0.5, 0.5, 0.5]], "relaxed_in": "r²SCAN", "starting_structure": "a calculated one from the Alexandria database"}, "ground_state": {"method": "r²SCAN", "program": "dft", "energy_above_hull_meV_per_atom": 6, "magnetic_order": "none"}, "notes_on_the_results": {"notes": ["The free electrons' plasma energy is 3.29 eV (3.4 across c and 3.1 along c). The mean ε₁ first rises through zero at 0.61 eV, but with an ε₂ of 35 that is too damped to count as a plasmon. The lowest zero that is sharp, or has little loss, is the plasmon at 9.96 eV. By axis, the lowest plasmons are: none under 8 eV (a zero at 0.60 eV is too damped) across c and 7.14 eV (a zero at 0.62 eV is too damped) along c.", "Up to 8 eV, the mean ε₂ of the transitions between bands has local peaks of 39 at 1.2 eV and 2.2 at 7.6 eV. It is already over 1 at 0.3 eV, the lowest energy that is looked at, so no onset is given. A clear window, in which it stays under 1 just above the plasmon, is looked for only where the plasmon lies under 5 eV.", "The absorption of a small sphere of it in water has no strong, clear peak between 0.5 and 5 eV, but rises to 172 μm² per μm³ by 5 eV. The sphere's plasmon needs ε₁ near −3.5 and a small ε₂.", "From 7.15 eV to 7.28 eV, ε₁ is negative for one polarisation and positive for another. But to count as hyperbolic it has to be larger in size than ε₂ in both, and no such range is 0.05 eV wide. Within that stretch it comes nearest at 7.20 eV, where ε is −0.07 + 1.5i across c and 0.07 + 1.6i along c."]}, "run_times": {"this_property": ["r²SCAN single point with independent-particle optics (8 atoms, 256 k-points, 123 empty bands, k·p interpolation between the k-points): 23 min on 4 vCPUs (AMD EPYC)."]}}